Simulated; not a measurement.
{"material": "amorphous W₆₀Zr₂₄B₁₆", "nominal_atomic_percent": {"B": 16.0, "W": 60.0, "Zr": 24.0}, "how_its_cells_were_made": "The learned potential PET-MAD-S 1.6 cooled 6 melts of about 100 atoms (starting temperature 4500 K) at 120 K/ps, with its pressure corrected to DFT's, to 45% of their starting temperature, and then to 300 K in a few ps. VASP, in r²SCAN at one k-point, without spin, then relaxed each glass's atoms and volume at 0 K. So fast a quench leaves more disorder than a real glass has, and the composition may really crystallise or unmix.", "cell": "Number 4 of 6. One cell's values scatter about the glass's.", "atoms_in_the_cell": {"B": 16, "W": 60, "Zr": 24}, "structure": {"method": "A learned potential's quench, relaxed in r²SCAN by VASP.", "cubic_cell_side_angstrom": 11.772, "positions_angstrom": {"B": [[1.37, 11.5, 6.27], [3.04, 1.03, 2.61], [3.7, 4.48, 5.96], [2.41, 4.3, 4.67], [4.38, 9.72, 3.14], [8.2, 10.61, 0.08], [6.57, 5.35, 10.85], [5.02, 11.07, 11.4], [10.11, 1.61, 5.41], [0.6, 7.4, 4.2], [9.02, 10.39, 4.39], [9.5, 5.38, 9.17], [2.67, 3.76, 0.21], [4.53, 2.31, 10.24], [11.71, 2.8, 8.59], [11.16, 9.1, 11.52]], "W": [[2.18, 3.28, 2.58], [7.52, 8.22, 7.99], [6.44, 4.4, 1.32], [8.46, 0.59, 10.21], [3.41, 8.29, 1.31], [3.23, 11.09, 7.47], [10.62, 6.83, 2.48], [9.88, 7.18, 8.05], [7.35, 1.97, 7.9], [1.97, 3.14, 9.95], [0.69, 4.73, 0.92], [8.62, 4.57, 11.06], [1.56, 1.61, 0.47], [1.14, 10.41, 11.49], [3.53, 11.01, 1.33], [3.84, 5.22, 1.33], [9.25, 8.82, 0.86], [8.06, 10.96, 2.47], [6.67, 2.83, 10.5], [2.02, 6.13, 2.87], [11.09, 11.34, 5.5], [2.66, 6.54, 5.4], [5.34, 0.04, 3.24], [5.24, 9.5, 7.85], [0.89, 10.64, 8.52], [7.9, 7.24, 10.42], [6.67, 0.4, 0.49], [3.41, 5.35, 8.16], [9.96, 0.63, 3.32], [3.91, 9.1, 5.53], [1.52, 1.44, 7.74], [8.56, 2.22, 1.08], [9.39, 2.93, 9.23], [1.59, 3.88, 6.88], [0.67, 8.39, 9.67], [7.59, 10.94, 7.87], [2.65, 11.23, 4.43], [4.52, 4.49, 10.55], [6.81, 9.76, 10.27], [2.26, 8.84, 3.48], [5.34, 6.96, 0.14], [8.42, 5.5, 3.78], [5.65, 0.33, 9.46], [6.83, 2.27, 3.05], [8.51, 8.21, 3.52], [0.73, 8.09, 1.24], [5.28, 7.0, 9.33], [4.61, 4.55, 3.72], [10.4, 7.11, 5.31], [9.71, 4.5, 1.71], [7.91, 6.56, 1.21], [9.45, 9.48, 6.32], [9.24, 3.03, 3.95], [0.98, 0.02, 2.46], [0.01, 0.84, 9.96], [11.64, 4.8, 9.52], [11.36, 2.46, 2.15], [3.0, 7.98, 7.97], [7.96, 6.82, 5.88], [11.0, 2.93, 11.33]], "Zr": [[11.72, 4.84, 4.23], [3.76, 2.17, 4.74], [9.87, 9.8, 9.68], [10.6, 6.72, 11.23], [0.62, 1.98, 4.87], [0.6, 6.38, 7.43], [7.95, 0.63, 5.35], [4.55, 2.25, 1.07], [6.2, 9.36, 1.34], [10.47, 11.6, 0.56], [5.31, 7.16, 3.31], [2.99, 0.46, 10.15], [5.4, 0.35, 6.3], [10.01, 4.14, 6.73], [10.13, 0.77, 7.72], [6.55, 3.75, 5.58], [3.7, 9.34, 10.44], [6.64, 9.56, 5.0], [7.18, 5.02, 8.39], [2.26, 6.38, 10.81], [0.94, 9.03, 6.13], [11.08, 9.61, 3.31], [4.4, 2.76, 7.96], [5.29, 6.67, 6.37]]}}, "density": {"method": "The volume that VASP's r²SCAN gave after the learned potential's quench.", "known_error": "Against 31 measured amorphous metals it was 3% high on average, and its root-mean-square error in a change was 9%.", "g_per_cm3": 13.6}, "resistivity": {"method": "Calculated by the Kubo–Greenwood formula, in r²SCAN without spin, by our plane-wave PAW DFT code, at 500 eV on a shifted 3×3×3 mesh. The formula's delta function is broadened to a half-width of 0.1 eV at 1/e of its height. The conductivity is averaged over the axes. The structure is VASP's relaxed one, with no thermal motion, so the temperature enters only by the Fermi function. Spin–orbit coupling, localisation beyond the cell, and a real sample's impurities, voids and surfaces are left out.", "known_error": "It narrowly missed our bar on 93 measured amorphous metals with under 40% of Mn, Fe and Co. It was about 10% low on average, and the root-mean-square error of the logarithm was 26% (32% among films), against 53% for one constant. By a split made afterwards, the 71 that are based on transition metals give 21% against 28%, with 83% of clearly different pairs in the right order, where our bar is 85%. All ten that measure over 300 µΩ cm came out at 0.4 to 0.7 of that. Only one of the 93 held nitrogen, and none was a boride or phosphide of an early transition metal.", "at_300_k_microohm_cm": 169.0, "at_other_broadenings_microohm_cm": {"0.05 eV": 161.0, "0.2 eV": 165.0, "0.4 eV": 158.0}, "notes_on_the_results": {"cautions": ["Among the checked alloys that were calculated at 100 to 200 µΩ cm, one constant did as well as this method (22%), so a small difference from another such alloy may not be real."]}}, "density_of_states": {"method": "Our sums over the same levels, in r²SCAN without spin, by our plane-wave PAW DFT code, each broadened by exp(−x²/s²) with s = 0.15 eV, and counting both spins.", "known_error": "It wasn't checked against measurements. A measured Sommerfeld coefficient is larger than the bare one, by the electrons' coupling to vibrations and spins.", "at_the_fermi_level_per_ev_and_atom": 0.63}, "run_times": ["r²SCAN ground state and Kubo–Greenwood sums in our DFT code (100 atoms): 236 s on 16 vCPUs (AMD EPYC)."]}